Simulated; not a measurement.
{"title": "PF₃ breaking its P–F bond, on bare GaP(110)", "sort": "an etchant's dissociation", "process": "chemical etching, by neutral molecules or atoms in a vacuum, with no ions, light or solvent", "equation": "the surface + PF₃(g) → F (on 1 Ga) + PF₂ (on 1 P)", "notation": "A star marks an atom that is bound to the rest of the solid, a dot a dangling bond, and (g) one molecule or atom in the gas.", "surface": "bare GaP(110).", "molecules": ["PF₃, phosphorus trifluoride"], "series": [{"series": "A molecule breaks one of its bonds on a bare surface (the surface: bare GaP(110))", "what_changes": "the etchant", "here": "PF₃"}, {"series": "A molecule breaks one of its bonds on a bare surface (the etchant: PF₃)", "what_changes": "the surface and its site", "here": "bare GaP(110)"}], "method": {"slab": "The slab was cut from the bulk crystal, with 5 atomic layers and a bare, relaxed back. The lowest 2 are held. For this record DFT relaxed all but the 24 held atoms of the slab's 60 (Ga₃₀P₃₀), in a periodic cell of 11.53 by 10.87 Å at 90° (1.25 nm²) that is 25 Å high.", "dft": "Plane-wave PAW DFT, with a cutoff of 570 eV (around which the plane waves fade out), a 2×2 mesh of k-points shifted from Γ by 0.5 and 0.5 of a step, Gaussian smearing of 0.01 eV and a dipole correction. Each gas is one molecule in a box, at the same cutoff. Structures were converged on r²SCAN+rVV10's own forces, to 0.03 eV/Å unless a doubt says otherwise, by our optimiser, in which a learned potential only chooses the next point. Each energy is then a single point with a search for lower electronic states, magnetic ones included. The values in HSE06-D3(BJ), rev-vdW-DF2, RPBE and ωB97M-V are such single points on r²SCAN+rVV10's structures, and not those methods' own minima or saddles. RPBE has no dispersion term, so can put a state that dispersion binds, as it does a large adsorbed molecule, far too high.", "search": "Paths were searched with the potential PET-MAD (PET-MAD-S 1.6, learned from r²SCAN without spin), with D3(BJ) added. From 4 choices of reacting atoms it relaxed 96 poses with the bonds half made, tried to climb from 18 of them to saddles, and drove the bonds from 10 other starts, and found 18 paths, repeats included. The choices were of these sorts: with only F drawn to Ga; with F drawn to Ga and P to P; with F drawn to Ga and P to Ga. 6 of the lowest paths were then tried in DFT. The record gives one that runs downhill from the gas if there is one, and otherwise the lowest, preferring those without side reactions. Each saddle has a negative curvature in DFT, and was followed down on both sides. A lower path, or another reaction altogether, may exist. Any barrier between the gas and the path's start wasn't searched for in DFT. Beside those counts, a second search from 40 new starts, with another learned potential, offered DFT two further paths. The path that is given came from it. The lowest product was sought from poses of the whole gas, and then by 431 relaxations in another learned potential, with the fragments set down at random sites or as in like cases' products. DFT relaxed 4 of the forms that those searches gave. The times that are listed leave out those searches' runs on the potentials.", "zero_point_terms": "They are harmonic, from the vibrations of 9 atoms at and around the reacting bonds, with all the others held.", "warnings": "The optimiser's points go through the program's interface for dynamics, which can warn of a trajectory's energy whenever the search jumps to an unrelated structure. A real change of electronic state at a given structure shows against its single point, and is then listed as a doubt."}, "known_errors": ["This sort of step hasn't been checked against measurements. Where 17 saddles from the same search were set against experiments, mostly for small molecules on silicon and metals, r²SCAN+rVV10's energy from the gas was off by 0.38 eV on average (70% of their mean size), and too low in 16.", "In a random 44 steps with a whole barrier, a harder search from another seed moved that by a mean 0.04 eV (3%), and lowered no highest saddle by over 0.05 eV, but in two it found only a barrier 0.3 or 0.5 eV (5 or 48%) higher. Of eight with a partial or stray path, it lowered one by 1.05 eV (75% of those barriers' mean). Of 11 with no barrier, it gave a saddle in one. ", "Energies are electronic ones, extrapolated to no smearing, with no zero-point, thermal or entropy terms and no spin–orbit coupling. They hold for this slab and coverage, and the slab's size wasn't varied for this case.", "The usual search tries only some starts, at nearby pairs of sites, so for a dissociation it can miss a much easier route, such as an attack from another side or by a farther atom."], "reacting_bonds": {"mechanism_searched": "One P–F bond parts. The halves were drawn towards open atoms of the surface, but are free to end anywhere, or to part further.", "site_and_mechanism": "with only F drawn to Ga", "bonds_to_break": ["F62–P61"], "pairs_that_the_search_drew_together": ["Ga49–F62"]}, "outcome": "One saddle was found on the path. The lowest product found with no other bond of the gas parted is another form of F (on 1 Ga) + PF₂ (on 1 P).", "values": [{"quantity": "barrier", "definition": "The energy of the saddle less that of the path's start.", "eV": {"r²SCAN+rVV10": 0.59, "HSE06-D3(BJ)": 0.65, "rev-vdW-DF2": 0.47, "RPBE": 0.68, "ωB97M-V": 0.7}, "agreement": "The slab's 4 methods with dispersion span 0.23 eV, or 39% of r²SCAN+rVV10's value.", "zero_point_term_to_add_eV": {"r²SCAN+rVV10": -0.04}}, {"quantity": "saddle's energy from the gas", "definition": "The energy of the saddle less that of the reactants apart. It's negative where the saddle lies below the gas's level.", "eV": {"r²SCAN+rVV10": 0.02, "HSE06-D3(BJ)": 0.05, "rev-vdW-DF2": 0.12, "RPBE": 0.82, "ωB97M-V": 0.25}, "agreement": "The slab's 4 methods with dispersion agree on the sign, and span 0.23 eV.", "zero_point_term_to_add_eV": {"r²SCAN+rVV10": 0.01}}, {"quantity": "reverse barrier", "definition": "The energy of the saddle less that of the path's end.", "eV": {"r²SCAN+rVV10": 0.4, "HSE06-D3(BJ)": 0.39, "rev-vdW-DF2": 0.41, "RPBE": 0.5, "ωB97M-V": 0.47}, "agreement": "The slab's 4 methods with dispersion span 0.08 eV, or 20% of r²SCAN+rVV10's value.", "zero_point_term_to_add_eV": {"r²SCAN+rVV10": 0.0}}, {"quantity": "largest rise", "definition": "Each method's own largest rise from one state to a later one, between the reactants and the products, among the states that it calculated. In r²SCAN+rVV10 it's from the path's start to the saddle.", "eV": {"r²SCAN+rVV10": 0.59, "HSE06-D3(BJ)": 0.65, "rev-vdW-DF2": 0.47, "RPBE": 0.82, "ωB97M-V": 0.7}, "agreement": "The slab's 4 methods with dispersion span 0.23 eV, or 39% of r²SCAN+rVV10's value.", "zero_point_term_to_add_eV": {"r²SCAN+rVV10": -0.04}}, {"quantity": "adsorption energy", "definition": "The energy of the path's start less that of the reactants apart. It's negative where the gas binds, before it reacts. Only places near the reacting sites were searched.", "eV": {"r²SCAN+rVV10": -0.57, "HSE06-D3(BJ)": -0.59, "rev-vdW-DF2": -0.35, "RPBE": 0.14, "ωB97M-V": -0.45}, "agreement": "The slab's 4 methods with dispersion agree on the sign, and span 0.24 eV, or 42% of r²SCAN+rVV10's value. RPBE, without dispersion, has the opposite sign to r²SCAN+rVV10.", "zero_point_term_to_add_eV": {"r²SCAN+rVV10": 0.04}}, {"quantity": "reaction energy", "definition": "The energy of the path's end less that of the reactants apart. It's negative where the step releases energy. The product is the minimum in which this path ends, and may not be the lowest.", "eV": {"r²SCAN+rVV10": -0.38, "HSE06-D3(BJ)": -0.34, "rev-vdW-DF2": -0.29, "RPBE": 0.32, "ωB97M-V": -0.22}, "agreement": "The slab's 4 methods with dispersion agree on the sign, and span 0.16 eV, or 42% of r²SCAN+rVV10's value. RPBE, without dispersion, has the opposite sign to r²SCAN+rVV10.", "zero_point_term_to_add_eV": {"r²SCAN+rVV10": 0.01}}, {"quantity": "reaction energy to the lowest product found", "definition": "The energy of the same bond's splitting, to the lowest product of a separate search over sites and conformers, which a learned potential proposed and DFT relaxed. No path to that product was calculated. This case's series take this value. In it P61 is bonded to F63, F64 and P55; F62 is bonded to Ga49.", "eV": {"r²SCAN+rVV10": -0.58, "HSE06-D3(BJ)": -0.61, "rev-vdW-DF2": -0.45, "RPBE": 0.12, "ωB97M-V": -0.44}, "agreement": "The slab's 4 methods with dispersion agree on the sign, and span 0.17 eV, or 29% of r²SCAN+rVV10's value. RPBE, without dispersion, has the opposite sign to r²SCAN+rVV10."}], "rate_constants": {"about": "log₁₀ of rates in s⁻¹ over one saddle at one site, by harmonic transition-state theory. Each takes its method's energies, and r²SCAN+rVV10's quantum vibrations of the atoms that the zero-point terms cover, with those under 50 cm⁻¹ raised to that. The spread is that of the methods with dispersion. It isn't the whole error, since tunnelling, other paths, anharmonic motion and the other atoms' entropy are left out. None is given where a barrier is too low for the theory, or from a molecule that the method binds by under 3kT. They haven't been checked against measurements, and aren't rates of growth or etching.", "tables": [{"of": "From the gas over the saddle. It's for a free site and an ideal gas at 1 Torr, and holds while adsorbed molecules mostly desorb again. None is given where they would mostly fill the site.", "rates": [{"celsius": 25, "log10_per_second": {"r²SCAN+rVV10": -0.2, "HSE06-D3(BJ)": -0.7, "rev-vdW-DF2": -1.8, "RPBE": -13.7, "ωB97M-V": -4.1}, "spread_in_decades": 3.9}, {"celsius": 250, "log10_per_second": {"r²SCAN+rVV10": 0.3, "HSE06-D3(BJ)": 0.0, "rev-vdW-DF2": -0.6, "RPBE": -7.4, "ωB97M-V": -1.9}, "spread_in_decades": 2.2}, {"celsius": 600, "log10_per_second": {"r²SCAN+rVV10": 0.8, "HSE06-D3(BJ)": 0.6, "rev-vdW-DF2": 0.3, "RPBE": -3.8, "ωB97M-V": -0.5}, "spread_in_decades": 1.3}]}, {"of": "From the path's start over the saddle. The molecule can desorb instead, so this doesn't rank gases by how readily they react.", "rates": [{"celsius": 25, "log10_per_second": {"r²SCAN+rVV10": 2.4, "HSE06-D3(BJ)": 1.5, "rev-vdW-DF2": 4.5, "RPBE": null, "ωB97M-V": 0.6}, "spread_in_decades": 3.9}, {"celsius": 250, "log10_per_second": {"r²SCAN+rVV10": 6.5, "HSE06-D3(BJ)": 6.0, "rev-vdW-DF2": 7.7, "RPBE": null, "ωB97M-V": 5.5}, "spread_in_decades": 2.2}, {"celsius": 600, "log10_per_second": {"r²SCAN+rVV10": 8.7, "HSE06-D3(BJ)": 8.4, "rev-vdW-DF2": 9.5, "RPBE": null, "ωB97M-V": 8.1}, "spread_in_decades": 1.4}]}, {"of": "Backwards from the path's end over the saddle.", "rates": [{"celsius": 25, "log10_per_second": {"r²SCAN+rVV10": 5.4, "HSE06-D3(BJ)": 5.5, "rev-vdW-DF2": 5.2, "RPBE": 3.6, "ωB97M-V": 4.1}, "spread_in_decades": 1.4}, {"celsius": 250, "log10_per_second": {"r²SCAN+rVV10": 8.3, "HSE06-D3(BJ)": 8.4, "rev-vdW-DF2": 8.2, "RPBE": 7.3, "ωB97M-V": 7.6}, "spread_in_decades": 0.8}, {"celsius": 600, "log10_per_second": {"r²SCAN+rVV10": 9.8, "HSE06-D3(BJ)": 9.9, "rev-vdW-DF2": 9.8, "RPBE": 9.2, "ωB97M-V": 9.4}, "spread_in_decades": 0.5}]}]}, "states": {"about": "All of these are r²SCAN+rVV10's, unless a key names another method. An atom's number is its place in the cell, and a bonded neighbour is any atom within about 1.3 times the sum of the covalent radii, which at a saddle can be a mere contact. Energies count from the surface before the step, with any arriving gas far away. An imaginary wavenumber is from DFT's curvature along a direction that the optimiser's model gave, so its size is a lower limit. A slab's gap and edges are those of the whole thin slab at its k-points, surface states and underside included, so they aren't the material's own. Those points omit Γ, so they can overstate even the slab's gap, and serve only to compare states. Where a molecule has no bound empty level, its LUMO is a state of its box. The dipole is the whole cell's, and is positive where its positive end is on top.", "in_order": [{"state": "the surface before the step", "is": "a minimum", "bonded_neighbours_Å": {"Ga49": "P59 2.31, P55 2.31, P43 2.32"}, "bader_charges_e": {"Ga49": 0.84}, "gap_eV": {"r²SCAN+rVV10": 1.84, "HSE06-D3(BJ)": 2.26}, "band_edges_from_the_vacuum_eV": {"r²SCAN+rVV10": {"highest_filled": -5.87, "lowest_empty": -4.03}, "HSE06-D3(BJ)": {"highest_filled": -6.09, "lowest_empty": -3.83}}, "dipole_e_Å": 0.0}, {"state": "the arriving gas", "is": "a molecule of PF₃", "lengths_Å": {"F62–P61": 1.57}, "bonded_neighbours_Å": {"P61": "F62 1.57, F64 1.57, F63 1.57", "F62": "P61 1.57"}, "bader_charges_e": {"P61": 2.46, "F62": -0.82}, "homo_lumo_gap_eV": {"r²SCAN+rVV10": 7.1, "HSE06-D3(BJ)": 8.03}}, {"state": "the path's start", "is": "a minimum", "energy_eV": -0.57, "lengths_Å": {"F62–P61": 1.55, "Ga49–F62": 3.35}, "bonded_neighbours_Å": {"Ga49": "P43 2.33, P55 2.34, P59 2.35, P61 2.61", "P61": "F64 1.55, F63 1.55, F62 1.55, Ga49 2.61", "F62": "P61 1.55"}, "bader_charges_e": {"Ga49": 0.86, "P61": 2.49, "F62": -0.81, "sum over the atoms from the gas": 0.03}, "gap_eV": {"r²SCAN+rVV10": 1.85, "HSE06-D3(BJ)": 2.27}, "dipole_e_Å": 0.13, "other_bonds_since_the_reactants": "Ga49–P61 formed"}, {"state": "the saddle", "is": "a saddle", "energy_eV": 0.02, "lengths_Å": {"F62–P61": 2.38, "Ga49–F62": 1.84}, "imaginary_wavenumber_per_cm": 39, "bonded_neighbours_Å": {"Ga49": "F62 1.84, P55 2.34, P59 2.35, P43 2.44", "P61": "F64 1.58, F63 1.60, P60 2.27", "F62": "Ga49 1.84"}, "bader_charges_e": {"Ga49": 1.17, "P61": 1.86, "F62": -0.74, "sum over the atoms from the gas": -0.53}, "gap_eV": {"r²SCAN+rVV10": 1.78, "HSE06-D3(BJ)": 2.21}, "dipole_e_Å": -0.22, "other_bonds_since_the_reactants": "P60–P61 formed"}, {"state": "the path's end", "is": "a minimum", "energy_eV": -0.38, "lengths_Å": {"F62–P61": 2.59, "Ga49–F62": 1.82}, "bonded_neighbours_Å": {"Ga49": "F62 1.82, P59 2.36, P55 2.37, P43 2.37", "P61": "F63 1.60, F64 1.60, P60 2.29", "F62": "Ga49 1.82"}, "bader_charges_e": {"Ga49": 1.19, "P61": 1.81, "F62": -0.77, "sum over the atoms from the gas": -0.62}, "gap_eV": {"r²SCAN+rVV10": 1.78, "HSE06-D3(BJ)": 2.22}, "dipole_e_Å": -0.1, "other_bonds_since_the_reactants": "P60–P61 formed"}]}, "structures": {"about": "Positions in Å of the reacting groups and the atoms that hold them, with the vacuum along +z. The minima and saddles are r²SCAN+rVV10's. The slab is periodic in its plane, so two bonded atoms may be printed a cell apart.", "the path's start": "P43 3.84 -1.37 11.95; Ga49 3.83 0.25 13.61; P55 5.75 1.49 14.11; P59 1.91 1.53 14.07; P60 1.94 -3.93 14.08; P61 3.44 -0.95 15.90; F62 3.86 0.11 16.96; F63 1.95 -1.12 16.29; F64 4.04 -2.22 16.56", "the saddle": "P43 3.84 -1.29 12.11; Ga49 3.86 0.33 13.93; P55 5.82 1.61 14.10; P59 1.91 1.62 14.10; P60 1.91 -4.22 13.84; P61 2.75 -2.59 15.17; F62 3.85 -0.51 15.56; F63 1.46 -1.65 15.23; F64 2.62 -3.17 16.62", "the path's end": "P43 3.86 -1.32 11.95; Ga49 3.80 0.13 13.83; P55 5.73 1.48 14.12; P59 1.92 1.53 14.11; P60 1.95 -4.10 13.84; P61 1.91 -2.97 15.83; F62 3.64 -1.19 15.07; F63 0.95 -1.77 15.39; F64 0.76 -3.88 16.46"}, "run_times": ["search for the step's paths with the learned potential PET-MAD and D3(BJ) (64 atoms): 718 s on 16 vCPUs (AMD EPYC).", "starts for a second search with the learned potential PET-MAD and D3(BJ) (64 atoms): 165 s on 8 vCPUs (Intel Xeon).", "searches for saddles and their ends with a learned potential, and not DFT (64 atoms): 48 s on one shared H100.", "single points on a second search's paths with the learned potential PET-MAD and D3(BJ) (64 atoms): 27 s on 4 vCPUs (AMD EPYC).", "r²SCAN+rVV10 relaxation, with the learned potential PET-MAD choosing the steps, 8 runs (60 to 64 atoms): 54 to 276 s each on 16 vCPUs (AMD EPYC, AMD EPYC 9755, Intel Xeon, Intel Xeon 6975P-C).", "r²SCAN+rVV10 single point, with a search for lower electronic states, 11 runs (60 to 64 atoms): 89 to 416 s each on 16 vCPUs (AMD EPYC, AMD EPYC 9755, Intel Xeon, Intel Xeon 6975P-C).", "r²SCAN+rVV10 relaxation of a molecule in the DFT code, with the learned potential PET-MAD choosing the steps (4 atoms): 31 s on 8 vCPUs (AMD EPYC).", "r²SCAN+rVV10 single point of a molecule in the DFT code, with a search for lower electronic states (4 atoms): 29 s on 8 vCPUs (AMD EPYC).", "r²SCAN+rVV10 search for saddles and their ends in the DFT code, with the learned potential PET-MAD choosing the steps (64 atoms): 1,447 s on 16 vCPUs (AMD EPYC).", "rev-vdW-DF2 single point, with a search for lower electronic states, 2 runs (60 to 64 atoms): 115 to 171 s each on 16 vCPUs (AMD EPYC 9755, Intel Xeon).", "RPBE single point, with a search for lower electronic states, 2 runs (60 to 64 atoms): 47 to 70 s each on 16 vCPUs (AMD EPYC, Intel Xeon 6975P-C).", "HSE06-D3(BJ) single point, with a search for lower electronic states, 2 runs (60 to 64 atoms): 18 s each on one H100.", "ωB97M-V single point, with a search for lower electronic states, 2 runs (60 to 64 atoms): 47 to 48 s each on one H100.", "rev-vdW-DF2 single point of a molecule in the DFT code, with a search for lower electronic states (4 atoms): 20 s on 8 vCPUs (AMD EPYC).", "RPBE single point of a molecule in the DFT code, with a search for lower electronic states (4 atoms): 9 s on 8 vCPUs (AMD EPYC).", "HSE06-D3(BJ) single point of a molecule in the DFT code, with a search for lower electronic states (4 atoms): 22 s on 8 vCPUs (AMD EPYC).", "ωB97M-V single point of a molecule in the DFT code, with a search for lower electronic states (4 atoms): 47 s on 8 vCPUs (AMD EPYC).", "rev-vdW-DF2 single points on 3 structures in the DFT code, with a search for lower electronic states (64 atoms): 182 s on 16 vCPUs (AMD EPYC).", "RPBE single points on 3 structures in the DFT code, with a search for lower electronic states (64 atoms): 191 s on 16 vCPUs (AMD EPYC).", "HSE06-D3(BJ) single points on 3 structures in the DFT code, with a search for lower electronic states (64 atoms): 3,803 s on 16 vCPUs (Intel Xeon).", "ωB97M-V single points on 3 structures in the DFT code, with a search for lower electronic states (64 atoms): 11,038 s on 16 vCPUs (Intel Xeon).", "r²SCAN+rVV10 force constants by finite differences in the DFT code, 4 runs (60 to 64 atoms): 571 to 1,433 s each on 16 vCPUs (AMD EPYC 9755).", "r²SCAN+rVV10 force constants by finite differences in the DFT code (4 atoms): 97 s on 8 vCPUs (AMD EPYC)."]}